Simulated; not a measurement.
{"formula": "CaMgGa3", "space_group": "I-4m2", "property": "plasma frequency and Fermi velocity", "method": {"name": "r²SCAN", "program": "The DFT code and BoltzTraP2 26.3.1", "known_error": "In our tests on 28 metals, its plasma frequencies missed the measured ones by 13% in the median and were mostly too high, most of all in the magnets Fe and FeSn, at 1.7 and 2.6 times the measured."}, "notes": ["BoltzTraP2 interpolated the bands from 180 irreducible k-points. The sums over the Fermi surface are at 300 K, without spin–orbit coupling. The plasma frequency is Drude's, unscreened. All electrons are taken to have one mean free path λ, which isn't calculated. Correlations that make electrons heavier are left out."], "structure": {"cell": {"a": 4.26, "c": 11.369}, "sites": [["Ca", "2a", 0, 0, 0], ["Mg", "2c", 0, 0.5, 0.25], ["Ga", "2d", 0, 0.5, 0.75], ["Ga", "4e", 0, 0, 0.3919]], "relaxed_in": "r²SCAN", "starting_structure": "a calculated one, made by putting other elements into a structure from the Materials Project or the Crystallography Open Database and relaxing it with the learned potential PET-OMat"}, "values": {"plasma_frequency_eV": 4.75, "rms_fermi_velocity_1e5_m_per_s": 9.21, "resistivity_times_mean_free_path_1e-16_ohm_m2": 20.6, "lowest_plasma_frequency_eV": 3.64, "highest_plasma_frequency_eV": 5.22, "resistivity_times_mean_free_path_along_best_axis_1e-16_ohm_m2": 17.4, "resistivity_times_mean_free_path_along_worst_axis_1e-16_ohm_m2": 33.1}, "ground_state": {"method": "r²SCAN", "program": "dft", "energy_above_hull_meV_per_atom": 0, "magnetic_order": "none"}, "notes_on_the_results": {"notes": ["The plasma frequency is 5.22 eV in the ab plane and 3.64 along c, with a root mean square of 4.75. On their own k-mesh, these sums have 0.21 states per eV and atom at the Fermi level.", "The resistivity times λ is 17.4 × 10⁻¹⁶ Ω m² in the ab plane and 33.1 along c, with a harmonic mean of 20.6."]}, "run_times": {"this_property": ["r²SCAN single point with band energies, 3 runs (5 atoms, 512 k-points): from 15 s (bands at 87 k-points) to 26 s (bands at 320 k-points) on 4 vCPUs (AMD EPYC), summing to 61 s.", "BoltzTraP2, band interpolation and Boltzmann transport, 2 runs (5 atoms, 3 bands): 9 s (180 irreducible k-points) and 10 s (87 irreducible k-points) on 4 vCPUs (Intel Xeon).", "Together these used 5.3 vCPU-minutes."]}}